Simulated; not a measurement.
{"formula": "BaRhSbO6", "space_group": "P312", "property": "infrared spectrum", "method": {"name": "r²SCAN, from the harmonic vibrations at Γ and the Born charges, with those charges from Berry phases, and with the electronic permittivity in HSE06", "program": "dft", "known_error": "In our tests of r²SCAN on 200 measured infrared and Raman lines of 41 crystals, half of the frequencies were within 1.6% and nine in ten within 7%, soft ones worst, but no intensity was compared with a measurement; none of those tests was on a magnet."}, "notes": ["In our tests HSE06's electronic permittivity was 5% below the measured one in MnO, and 7 to 25% below PBEsol+U's in four oxides.", "By symmetry, the optical modes are 3A1, seen in Raman spectra alone; 5A2, seen in infrared spectra alone; and 8E, seen in both Raman and infrared spectra.", "Only a few kinds of bond are examined in naming a mode's motion, so it may also stretch others.", "The lines are at their harmonic, transverse frequencies. Stability away from Γ wasn't calculated. Intensities are areas, averaged over directions and for a mole of the formula as it's written. A relative one has the largest as 100, and is null where symmetry forbids the line. Brackets give the direction of the field that is absorbed. Only the main shares of the kinetic energy are given.", "The values leave out spin–orbit coupling.", "The remaining notes are on the crystal's structure and ground state.", "The magnetic orders were compared without spin–orbit coupling, which is strong on Rh, and can change which is lowest.", "r²SCAN can choose the wrong magnetic order, or give one to a crystal that really has none."], "caution": "The crystal's structure or ground state is in some doubt; see the notes after the results.", "structure": {"cell": {"a": 5.269, "c": 5.772}, "sites": [["Ba", "1a", 0, 0, 0], ["Rh", "1d", "1/3", "2/3", 0.5], ["Sb", "1f", "2/3", "1/3", 0.5], ["O", "6l", 0.0051, 0.3908, 0.3065]], "relaxed_in": "r²SCAN", "starting_structure": "a calculated one from the Alexandria database"}, "values": {"infrared_active_lines": 13, "strongest_line_cm-1": 419, "its_intensity_km_per_mol": 2931, "total_intensity_km_per_mol": 6715, "highest_polar_longitudinal_frequency_cm-1": 680, "lines": [{"frequency_cm-1": 89, "symmetry": "E (⊥ c)", "relative_intensity": 5, "raman_active": true, "kinetic_energy": "Ba 70%"}, {"frequency_cm-1": 109, "symmetry": "A2 (∥ c)", "relative_intensity": 4, "raman_active": false, "kinetic_energy": "Ba 61%, O 24%"}, {"frequency_cm-1": 163, "symmetry": "A2 (∥ c)", "relative_intensity": 0, "raman_active": false, "kinetic_energy": "Sb 58%, Rh 25%"}, {"frequency_cm-1": 199, "symmetry": "E (⊥ c)", "relative_intensity": 0, "raman_active": true, "kinetic_energy": "O 96%"}, {"frequency_cm-1": 243, "symmetry": "A2 (∥ c)", "relative_intensity": 2, "raman_active": false, "kinetic_energy": "O 77%, Rh 18%"}, {"frequency_cm-1": 257, "symmetry": "A1", "relative_intensity": null, "raman_active": true, "kinetic_energy": "O 100%"}, {"frequency_cm-1": 272, "symmetry": "E (⊥ c)", "relative_intensity": 21, "raman_active": true, "kinetic_energy": "O 49%, Sb 42%"}, {"frequency_cm-1": 328, "symmetry": "E (⊥ c)", "relative_intensity": 0, "raman_active": true, "kinetic_energy": "O 52%, Rh 39%"}, {"frequency_cm-1": 419, "symmetry": "E (⊥ c)", "relative_intensity": 100, "raman_active": true, "kinetic_energy": "O 92%", "motion": "stretches Rh–O"}, {"frequency_cm-1": 515, "symmetry": "E (⊥ c)", "relative_intensity": 10, "raman_active": true, "kinetic_energy": "O 97%"}, {"frequency_cm-1": 521, "symmetry": "E (⊥ c)", "relative_intensity": 60, "raman_active": true, "kinetic_energy": "O 89%", "motion": "stretches Rh–O"}, {"frequency_cm-1": 556, "symmetry": "A2 (∥ c)", "relative_intensity": 0, "raman_active": false, "kinetic_energy": "O 94%", "motion": "stretches Sb–O"}, {"frequency_cm-1": 618, "symmetry": "A2 (∥ c)", "relative_intensity": 25, "raman_active": false, "kinetic_energy": "O 72%, Rh 22%", "motion": "stretches Rh–O"}, {"frequency_cm-1": 633, "symmetry": "A1", "relative_intensity": null, "raman_active": true, "kinetic_energy": "O 100%", "motion": "stretches Rh–O and Sb–O"}, {"frequency_cm-1": 644, "symmetry": "E (⊥ c)", "relative_intensity": 0, "raman_active": true, "kinetic_energy": "O 94%", "motion": "stretches Sb–O"}, {"frequency_cm-1": 653, "symmetry": "A1", "relative_intensity": null, "raman_active": true, "kinetic_energy": "O 100%"}]}, "ground_state": {"method": "r²SCAN", "program": "dft", "energy_above_hull_meV_per_atom": 50, "magnetic_order": "antiferromagnetic"}, "notes_on_the_results": {"notes": ["The Born charges, as means over directions and each element's atoms, are 3.07 for Ba, 3.75 for Rh, 4.55 for Sb and −1.89 for O. A line's dipole needn't follow from the mean Born charges, since their principal values run from 2.64 to 3.93 for Ba, from 2.44 to 4.40 for Rh, from 1.21 to 6.22 for Sb and from −3.48 to −0.72 for O.", "The remaining notes are on the crystal's structure and ground state.", "Without a U, the gap in r²SCAN of a compound with moments on an open d shell can be several times too narrow."]}, "run_times": {"this_property": ["r²SCAN finite-difference Γ-point phonons with their ground state (18 atoms, 196 k-points, spin-polarised): 8.8 min on 16 vCPUs (Intel Xeon).", "r²SCAN single point with Berry-phase polarisation, 10 runs (18 atoms, 196 k-points, spin-polarised): 9 to 73 s each on 16 vCPUs (Intel Xeon), summing to 9.6 min.", "HSE06 single point (18 atoms, 32 k-points, spin-polarised): 30 s on 16 vCPUs (Intel Xeon).", "HSE06 DFPT permittivity and Born charges with their ground state (18 atoms, 32 k-points, further k-points of its own for the field's response, spin-polarised): 8.6 min on 32 vCPUs (Intel Xeon).", "Together these used 9.6 vCPU-hours."]}}